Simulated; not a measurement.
{"formula": "Bi4MnS7", "space_group": "C2/m", "property": "magnetic ordering temperature, exchange couplings and magnons", "method": {"name": "r²SCAN+rVV10 fit to collinear orders' energies, with a classical Monte Carlo", "program": "The DFT code and UppASD 6.0.2", "known_error": "On insulators in our tests, it came within a quarter of the measured ordering temperature for 8 of 17, and was mostly too high."}, "notes": ["The couplings are from the energies of collinear orders, with the relaxed crystal held. 15 runs were made, in cells of up to 48 atoms. The k-meshes have 12 to 18 points.", "The Curie–Weiss temperature is much rougher than an ordering temperature, and can have the wrong sign where couplings compete.", "With the same couplings, quantum spins S would have mean-field and Curie–Weiss temperatures (S + 1)/S times as large as these classical ones.", "For Cr, Mn, Fe and Ni, r²SCAN's couplings are about 1.2 to 2.2 times too strong (judging by Alaei et al., arXiv:2504.15764). Classical spins order too low, which partly hides that in the temperature.", "The values leave out spin–orbit coupling.", "The remaining notes are on the crystal's structure and ground state.", "The ground state's two gaps alone don't show whether spin–orbit coupling has inverted the bands.", "Without spin–orbit coupling, the gap in r²SCAN+rVV10 of a compound of Pb, Bi or Po can be far wider than the real one, as it is in PbTe and Bi₂Te₃.", "With spin–orbit coupling a gap in r²SCAN+rVV10 is usually too narrow, unless the bands are inverted, so it needn't be nearer the real one than the gap without.", "r²SCAN+rVV10 can choose the wrong magnetic order, or give one to a crystal that really has none."], "caution": "Some of these results are doubtful; see the notes after them.", "values": {"neel_temperature_K": null}, "structure": {"cell": {"a": 12.802, "b": 3.957, "c": 11.845, "beta": 104.8}, "sites": [["Bi", "4i", 0.1198, 0, 0.4233], ["Bi", "4i", 0.3171, 0, 0.1624], ["Mn", "2a", 0, 0, 0], ["S", "2d", 0, 0.5, 0.5], ["S", "4i", 0.0314, 0, 0.8041], ["S", "4i", 0.2566, 0, 0.6438], ["S", "4i", 0.3517, 0, 0.9525]], "relaxed_in": "r²SCAN+rVV10", "starting_structure": "a calculated one from the Alexandria database"}, "ground_state": {"method": "r²SCAN+rVV10", "program": "dft", "energy_above_hull_meV_per_atom": 5, "magnetic_order": "antiferromagnetic"}, "notes_on_the_results": {"notes": ["The fit is too poor for any of the figures below to be given as a value. Such a misfit comes from couplings of more than two spins, from orbitals that are filled differently in different orders, or from longer couplings than could be fitted.", "They are fitted to E = −Σ J e·e over pairs of unit vectors, so a positive J favours parallel spins. There are 5 couplings, out to 11.8 Å, which take in those of longer bonds. Of the couplings, 3 are too small to tell from none, and taken as none. The fit misses the energies by 3.1 meV per spin, where those energies span 20 meV per spin. The spins are Mn 5.0 μB, by the orders' net moments.", "The chief couplings in meV, each with the first atom's number of such neighbours and how their spins lie: Mn–Mn −4.38 (2 at 3.96 Å, opposed), −4.78 (2 at 6.70 Å, opposed).", "All of one atom's couplings add up to: Mn +18.3 meV. In such a sum each counts as positive where it favours this order. In the model, parallel spins lie 18 meV per spin above this order, with the structure held.", "In the model this order is stable against every small turn, so no spiral, canting or other order lies lower.", "In a classical Monte Carlo (UppASD) it orders at 30 K, against 71 K in mean field. In one direction its order has next to no stiffness, since its layers or chains are hardly coupled or since couplings cancel, and a lone layer or chain of such spins never quite orders. So the Monte Carlo's figure is only an estimate: the temperature at which the order spreads across the finite sample that was simulated, or across one of its layers. Whether and where the real crystal orders would depend on its anisotropy and on quantum fluctuations, which are left out. The Curie–Weiss temperature is −71 K for these classical spins.", "Magnons, by UppASD's linear spin-wave theory without anisotropy: their band is 7.3 meV wide, and long waves travel at 5.5 km/s in the fastest direction. The long waves' speed in the slowest direction couldn't be settled.", "The remaining notes are on the crystal's structure and ground state.", "The crystal's relaxation began in space group Cm with 12 atoms in the primitive cell, and ended within 0.03 Å of the higher symmetry of space group C2/m."]}, "run_times": {"this_property": ["r²SCAN+rVV10 single point, 15 runs (spin-polarised): from 11 s (24 atoms, 18 k-points) to 26 s (48 atoms, 12 k-points) on 16 vCPUs (AMD EPYC), summing to 5.5 min.", "UppASD, classical Heisenberg Monte Carlo temperature scan with the model's ground state and spin waves (2 spins and 4 couplings per cell, supercells of some thousands of spins): 44 s on 16 vCPUs (AMD EPYC).", "Together these used 1.7 vCPU-hours."]}}